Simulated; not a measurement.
{"material": "amorphous Hf₀.₈Sr₀.₂O₁.₈ on GaN", "family": "amorphous insulators on GaN and silicon carbide", "design": {"channel": "GaN", "host": "Hf", "guest": "Sr", "share": 0.2, "nitrogen": 0}, "what": "one periodic stack of amorphous Hf₀.₈Sr₀.₂O₁.₈ and GaN(0001), with two interfaces", "formula": "Ga120Hf28Sr7H18N120O72", "method": "Quenched from the melt with the learned potential PET-MAD, and partly relaxed in r²SCAN with the channel's inner planes held. The barriers use this stack's line-up, HSE06 edges for the channel, and dielectric-dependent PBE0 edges for the vibrating glass. The channel is two mirrored halves, whose backs are capped with hydrogen and face each other across a gap.", "check_against_measurements": {"summary": "Barriers for holes were compared with 18 photoemission values from three groups, mostly of simple oxides on GaN. A change of insulator within one group's values was 0.63 eV off, against 1.03 eV for predicting no change, but among the metal oxides alone it was hardly better than predicting no change. Barriers for electrons failed the same check (1.6 eV off, no better than no change), and oxynitrides, the interface's own dipole and the other properties are unchecked.", "properties": {"barrier for holes": {"bar": "missed, with an error in a change of 0.63 eV, where 0.5 was allowed and predicting no change gives 1.03", "least_change_taken_as_resolved": "0.65 eV"}}, "failed": {"barrier for electrons": "an error in a change of 1.63 eV, against a bar of 0.50 and 1.60 for predicting no change"}}, "known_limit": "Against 12 measured cases on GaN and SiC, ten of this method's conduction edges were within about 0.8 eV, as often high as low. MgO's was about 3 eV too low, and that of an oxide of Al and Ti 1.5 eV too high. So a change in the barrier for electrons between insulators was no better than predicting none.", "caveats": ["By our own rule, a cell is partly crystallised if its cations' strongest Bragg peak is over half a perfect crystal's. Glassy ones have 0.15 to 0.4 of it, and some lie between.", "The hybrid's gaps of these glasses can miss those of real films by about 2 eV either way. Silica's is 9.9 eV against a measured 8.9 (Afanas'ev and Stesmans, 2000), and MgO's barriers on GaN are 2.3 eV for holes and 0.1 for electrons, against a measured 1.2 and 2.8 (Supardan and colleagues, 2019)."], "against_photoemission": "This very pair wasn't compared. In the check's HfO₂ on GaN, the barrier for holes is 0.31 eV above the median of 2 series of measurements (whose values span 1.3 eV). This design may miss by another amount.", "quench_ps": 13.8, "partly_crystallised": false, "strongest_bragg_peak_of_the_cations": 0.339, "barriers_ev": {"electrons": 1.776, "holes": 1.409}, "r2scan_gap_at_one_k_point_ev": 2.381, "largest_force_left_ev_angstrom": 0.088, "structure_from_learned_potential": {"lattice_angstrom": [[9.567, 5.524, 0.0], [-9.567, 5.524, 0.0], [0.0, 0.0, 44.374]], "sites_fractional": [["Ga", 0.0017, 0.5015, 0.6319], ["Ga", 0.1677, 0.8345, 0.632], ["Ga", 0.0028, 0.0031, 0.6326], ["Ga", 0.1675, 0.3344, 0.6321], ["Ga", 0.3321, 0.6665, 0.6275], ["Ga", 0.3381, 0.1668, 0.632], ["Ga", 0.4999, 0.5001, 0.6317], ["Ga", 0.6707, 0.8339, 0.6304], ["Ga", 0.5003, 0.9957, 0.6333], ["Ga", 0.6666, 0.3342, 0.6331], ["Ga", 0.8335, 0.668, 0.6314], ["Ga", 0.8356, 0.1685, 0.635], ["N", 0.1648, 0.6683, 0.6166], ["N", 0.3361, 0.9978, 0.6178], ["N", 0.1693, 0.1681, 0.6184], ["N", 0.3329, 0.4982, 0.6169], ["N", 0.5037, 0.833, 0.6168], ["N", 0.501, 0.3334, 0.6174], ["N", 0.6683, 0.6671, 0.617], ["N", 0.8365, 0.003, 0.6184], ["N", 0.6675, 0.1659, 0.6197], ["N", 0.8347, 0.501, 0.6183], ["N", 0.0002, 0.8357, 0.6179], ["N", 0.9997, 0.3342, 0.6181], ["Ga", 0.1654, 0.6669, 0.573], ["Ga", 0.334, 0.9995, 0.5739], ["Ga", 0.1672, 0.1668, 0.5741], ["Ga", 0.3333, 0.4988, 0.5732], ["Ga", 0.5011, 0.8343, 0.5731], ["Ga", 0.5003, 0.3331, 0.5738], ["Ga", 0.6668, 0.6665, 0.5733], ["Ga", 0.8343, 0.0012, 0.5741], ["Ga", 0.6671, 0.1666, 0.5749], ["Ga", 0.8333, 0.4999, 0.574], ["Ga", 0.0, 0.8338, 0.5738], ["Ga", 0.9996, 0.3331, 0.5741], ["N", 0.0, 0.5, 0.5593], ["N", 0.1667, 0.8333, 0.5593], ["N", 0.0, 0.0, 0.5593], ["N", 0.1667, 0.3333, 0.5593], ["N", 0.3333, 0.6667, 0.5593], ["N", 0.3333, 0.1667, 0.5593], ["N", 0.5, 0.5, 0.5593], ["N", 0.6667, 0.8333, 0.5593], ["N", 0.5, 0.0, 0.5593], ["N", 0.6667, 0.3333, 0.5593], ["N", 0.8333, 0.6667, 0.5593], ["N", 0.8333, 0.1667, 0.5593], ["Ga", 0.0, 0.5, 0.5152], ["Ga", 0.1667, 0.8333, 0.5152], ["Ga", 0.0, 0.0, 0.5152], ["Ga", 0.1667, 0.3333, 0.5152], ["Ga", 0.3333, 0.6667, 0.5152], ["Ga", 0.3333, 0.1667, 0.5152], ["Ga", 0.5, 0.5, 0.5152], ["Ga", 0.6667, 0.8333, 0.5152], ["Ga", 0.5, 0.0, 0.5152], ["Ga", 0.6667, 0.3333, 0.5152], ["Ga", 0.8333, 0.6667, 0.5152], ["Ga", 0.8333, 0.1667, 0.5152], ["N", 0.1667, 0.6667, 0.5008], ["N", 0.3333, 1.0, 0.5008], ["N", 0.1667, 0.1667, 0.5008], ["N", 0.3333, 0.5, 0.5008], ["N", 0.5, 0.8333, 0.5008], ["N", 0.5, 0.3333, 0.5008], ["N", 0.6667, 0.6667, 0.5008], ["N", 0.8333, 1.0, 0.5008], ["N", 0.6667, 0.1667, 0.5008], ["N", 0.8333, 0.5, 0.5008], ["N", 0.0, 0.8333, 0.5008], ["N", 1.0, 0.3333, 0.5008], ["Ga", 0.1667, 0.6667, 0.4567], ["Ga", 0.3333, 1.0, 0.4567], ["Ga", 0.1667, 0.1667, 0.4567], ["Ga", 0.3333, 0.5, 0.4567], ["Ga", 0.5, 0.8333, 0.4567], ["Ga", 0.5, 0.3333, 0.4567], ["Ga", 0.6667, 0.6667, 0.4567], ["Ga", 0.8333, 1.0, 0.4567], ["Ga", 0.6667, 0.1667, 0.4567], ["Ga", 0.8333, 0.5, 0.4567], ["Ga", 0.0, 0.8333, 0.4567], ["Ga", 1.0, 0.3333, 0.4567], ["N", 0.0, 0.5, 0.4423], ["N", 0.1667, 0.8333, 0.4423], ["N", 0.0, 0.0, 0.4423], ["N", 0.1667, 0.3333, 0.4423], ["N", 0.3333, 0.6667, 0.4423], ["N", 0.3333, 0.1667, 0.4423], ["N", 0.5, 0.5, 0.4423], ["N", 0.6667, 0.8333, 0.4423], ["N", 0.5, 0.0, 0.4423], ["N", 0.6667, 0.3333, 0.4423], ["N", 0.8333, 0.6667, 0.4423], ["N", 0.8333, 0.1667, 0.4423], ["Ga", 0.0, 0.5, 0.3982], ["Ga", 0.1667, 0.8333, 0.3982], ["Ga", 0.0, 0.0, 0.3982], ["Ga", 0.1667, 0.3333, 0.3982], ["Ga", 0.3333, 0.6667, 0.3982], ["Ga", 0.3333, 0.1667, 0.3982], ["Ga", 0.5, 0.5, 0.3982], ["Ga", 0.6667, 0.8333, 0.3982], ["Ga", 0.5, 0.0, 0.3982], ["Ga", 0.6667, 0.3333, 0.3982], ["Ga", 0.8333, 0.6667, 0.3982], ["Ga", 0.8333, 0.1667, 0.3982], ["N", 0.1667, 0.6667, 0.3838], ["N", 0.3333, 1.0, 0.3838], ["N", 0.1667, 0.1667, 0.3838], ["N", 0.3333, 0.5, 0.3838], ["N", 0.5, 0.8333, 0.3838], ["N", 0.5, 0.3333, 0.3838], ["N", 0.6667, 0.6667, 0.3838], ["N", 0.8333, 1.0, 0.3838], ["N", 0.6667, 0.1667, 0.3838], ["N", 0.8333, 0.5, 0.3838], ["N", 0.0, 0.8333, 0.3838], ["N", 1.0, 0.3333, 0.3838], ["H", 0.3333, 1.0, 0.3608], ["H", 0.1667, 0.1667, 0.3608], ["H", 0.3333, 0.5, 0.3608], ["H", 0.5, 0.8333, 0.3608], ["H", 0.6667, 0.6667, 0.3608], ["H", 0.6667, 0.1667, 0.3608], ["H", 0.8333, 0.5, 0.3608], ["H", 0.0, 0.8333, 0.3608], ["H", 1.0, 0.3333, 0.3608], ["Ga", 0.9981, 0.4988, 0.9989], ["Ga", 0.1636, 0.829, 0.0024], ["Ga", 0.0017, 0.9969, 0.9993], ["Ga", 0.1619, 0.3324, 0.0007], ["Ga", 0.3297, 0.6638, 0.0006], ["Ga", 0.3317, 0.1672, 0.0014], ["Ga", 0.497, 0.5002, 0.9988], ["Ga", 0.6604, 0.8292, 0.9989], ["Ga", 0.4966, 0.9969, 0.0002], ["Ga", 0.6673, 0.3318, 0.001], ["Ga", 0.8299, 0.6646, 0.999], ["Ga", 0.8342, 0.1668, 0.0025], ["N", 0.1635, 0.663, 0.0151], ["N", 0.3309, 0.9998, 0.0147], ["N", 0.1638, 0.1662, 0.0147], ["N", 0.3305, 0.4973, 0.0146], ["N", 0.4962, 0.8311, 0.0147], ["N", 0.4998, 0.3344, 0.0136], ["N", 0.663, 0.664, 0.0139], ["N", 0.8323, 0.9958, 0.0131], ["N", 0.6645, 0.1636, 0.0154], ["N", 0.833, 0.4994, 0.0145], ["N", 0.9965, 0.8295, 0.0148], ["N", 0.9993, 0.3352, 0.0152], ["Ga", 0.1661, 0.6656, 0.0587], ["Ga", 0.3335, 0.0001, 0.0587], ["Ga", 0.1659, 0.1665, 0.0586], ["Ga", 0.3333, 0.4997, 0.0584], ["Ga", 0.4998, 0.8331, 0.0584], ["Ga", 0.5004, 0.3342, 0.0582], ["Ga", 0.6663, 0.6662, 0.058], ["Ga", 0.8332, 0.9986, 0.0579], ["Ga", 0.6662, 0.1663, 0.0589], ["Ga", 0.834, 0.5005, 0.0583], ["Ga", 0.999, 0.8325, 0.0586], ["Ga", 0.0004, 0.3345, 0.0589], ["N", 0.0, 0.5, 0.073], ["N", 0.1667, 0.8333, 0.073], ["N", 0.0, 0.0, 0.073], ["N", 0.1667, 0.3333, 0.073], ["N", 0.3333, 0.6667, 0.073], ["N", 0.3333, 0.1667, 0.073], ["N", 0.5, 0.5, 0.073], ["N", 0.6667, 0.8333, 0.073], ["N", 0.5, 0.0, 0.073], ["N", 0.6667, 0.3333, 0.073], ["N", 0.8333, 0.6667, 0.073], ["N", 0.8333, 0.1667, 0.073], ["Ga", 0.0, 0.5, 0.1171], ["Ga", 0.1667, 0.8333, 0.1171], ["Ga", 0.0, 0.0, 0.1171], ["Ga", 0.1667, 0.3333, 0.1171], ["Ga", 0.3333, 0.6667, 0.1171], ["Ga", 0.3333, 0.1667, 0.1171], ["Ga", 0.5, 0.5, 0.1171], ["Ga", 0.6667, 0.8333, 0.1171], ["Ga", 0.5, 0.0, 0.1171], ["Ga", 0.6667, 0.3333, 0.1171], ["Ga", 0.8333, 0.6667, 0.1171], ["Ga", 0.8333, 0.1667, 0.1171], ["N", 0.1667, 0.6667, 0.1315], ["N", 0.3333, 1.0, 0.1315], ["N", 0.1667, 0.1667, 0.1315], ["N", 0.3333, 0.5, 0.1315], ["N", 0.5, 0.8333, 0.1315], ["N", 0.5, 0.3333, 0.1315], ["N", 0.6667, 0.6667, 0.1315], ["N", 0.8333, 1.0, 0.1315], ["N", 0.6667, 0.1667, 0.1315], ["N", 0.8333, 0.5, 0.1315], ["N", 0.0, 0.8333, 0.1315], ["N", 1.0, 0.3333, 0.1315], ["Ga", 0.1667, 0.6667, 0.1756], ["Ga", 0.3333, 1.0, 0.1756], ["Ga", 0.1667, 0.1667, 0.1756], ["Ga", 0.3333, 0.5, 0.1756], ["Ga", 0.5, 0.8333, 0.1756], ["Ga", 0.5, 0.3333, 0.1756], ["Ga", 0.6667, 0.6667, 0.1756], ["Ga", 0.8333, 1.0, 0.1756], ["Ga", 0.6667, 0.1667, 0.1756], ["Ga", 0.8333, 0.5, 0.1756], ["Ga", 0.0, 0.8333, 0.1756], ["Ga", 1.0, 0.3333, 0.1756], ["N", 0.0, 0.5, 0.19], ["N", 0.1667, 0.8333, 0.19], ["N", 0.0, 0.0, 0.19], ["N", 0.1667, 0.3333, 0.19], ["N", 0.3333, 0.6667, 0.19], ["N", 0.3333, 0.1667, 0.19], ["N", 0.5, 0.5, 0.19], ["N", 0.6667, 0.8333, 0.19], ["N", 0.5, 0.0, 0.19], ["N", 0.6667, 0.3333, 0.19], ["N", 0.8333, 0.6667, 0.19], ["N", 0.8333, 0.1667, 0.19], ["Ga", 0.0, 0.5, 0.2341], ["Ga", 0.1667, 0.8333, 0.2341], ["Ga", 0.0, 0.0, 0.2341], ["Ga", 0.1667, 0.3333, 0.2341], ["Ga", 0.3333, 0.6667, 0.2341], ["Ga", 0.3333, 0.1667, 0.2341], ["Ga", 0.5, 0.5, 0.2341], ["Ga", 0.6667, 0.8333, 0.2341], ["Ga", 0.5, 0.0, 0.2341], ["Ga", 0.6667, 0.3333, 0.2341], ["Ga", 0.8333, 0.6667, 0.2341], ["Ga", 0.8333, 0.1667, 0.2341], ["N", 0.1667, 0.6667, 0.2485], ["N", 0.3333, 1.0, 0.2485], ["N", 0.1667, 0.1667, 0.2485], ["N", 0.3333, 0.5, 0.2485], ["N", 0.5, 0.8333, 0.2485], ["N", 0.5, 0.3333, 0.2485], ["N", 0.6667, 0.6667, 0.2485], ["N", 0.8333, 1.0, 0.2485], ["N", 0.6667, 0.1667, 0.2485], ["N", 0.8333, 0.5, 0.2485], ["N", 0.0, 0.8333, 0.2485], ["N", 1.0, 0.3333, 0.2485], ["H", 0.3333, 1.0, 0.2715], ["H", 0.1667, 0.1667, 0.2715], ["H", 0.3333, 0.5, 0.2715], ["H", 0.5, 0.8333, 0.2715], ["H", 0.6667, 0.6667, 0.2715], ["H", 0.6667, 0.1667, 0.2715], ["H", 0.8333, 0.5, 0.2715], ["H", 0.0, 0.8333, 0.2715], ["H", 1.0, 0.3333, 0.2715], ["O", 0.5778, 0.7192, 0.785], ["O", 0.7978, 0.6861, 0.8089], ["O", 0.4599, 0.4927, 0.9569], ["O", 0.0022, 0.6559, 0.9093], ["Hf", 0.9964, 0.6669, 0.7007], ["Hf", 0.752, 0.1702, 0.8692], ["O", 0.818, 0.6483, 0.9581], ["Hf", 0.3391, 0.2316, 0.7564], ["Hf", 0.4241, 0.915, 0.88], ["O", 0.7769, 0.4345, 0.798], ["O", 0.9694, 0.2906, 0.8635], ["Hf", 0.4939, 0.7936, 0.6936], ["O", 0.2423, 0.8815, 0.9043], ["O", 0.6874, 0.3282, 0.9594], ["O", 0.4743, 0.2287, 0.7906], ["O", 0.8536, 0.0004, 0.7266], ["O", 0.1693, 0.8119, 0.7905], ["O", 0.7167, 0.2048, 0.7603], ["Sr", 0.5894, 0.7014, 0.8461], ["O", 0.9995, 0.8382, 0.7223], ["Hf", 0.9954, 0.2469, 0.8188], ["O", 0.8548, 0.7137, 0.8687], ["O", 0.6872, 0.3034, 0.851], ["Sr", 0.5796, 0.1545, 0.7106], ["O", 0.6736, 0.8305, 0.6734], ["O", 0.5183, 0.3401, 0.7297], ["O", 0.5017, 0.9607, 0.6744], ["O", 0.1148, 0.9554, 0.8406], ["O", 0.6673, 0.3494, 0.6742], ["Sr", 0.8311, 0.8844, 0.9217], ["O", 0.8291, 0.5324, 0.7249], ["Hf", 0.1826, 0.6791, 0.9306], ["O", 0.8286, 0.3334, 0.9103], ["O", 0.0038, 0.5061, 0.9566], ["Hf", 0.3061, 0.0158, 0.8129], ["O", 0.4476, 0.9806, 0.7892], ["O", 0.1248, 0.2431, 0.9035], ["O", 0.1523, 0.668, 0.7262], ["O", 0.6014, 0.964, 0.8591], ["O", 0.5584, 0.1222, 0.8967], ["Hf", 0.8236, 0.5073, 0.9317], ["Sr", 0.9371, 0.437, 0.758], ["Sr", 0.7046, 0.9777, 0.7728], ["O", 0.336, 0.1394, 0.6725], ["O", 0.8319, 0.6728, 0.6743], ["Sr", 0.9814, 0.8935, 0.7839], ["O", 0.0284, 0.9821, 0.9584], ["O", 0.0119, 0.6254, 0.8424], ["O", 0.5089, 0.0139, 0.9592], ["O", 0.0627, 0.4403, 0.8039], ["O", 0.583, 0.4711, 0.8474], ["O", 0.1748, 0.2681, 0.8427], ["Hf", 0.0556, 0.7897, 0.8724], ["O", 0.3252, 0.6686, 0.669], ["O", 0.7789, 0.163, 0.8214], ["Hf", 0.2, 0.4289, 0.8737], ["O", 0.3764, 0.75, 0.9058], ["O", 0.8572, 0.1702, 0.676], ["Hf", 0.4865, 0.6694, 0.93], ["O", 0.177, 0.1638, 0.7245], ["Hf", 0.0016, 0.178, 0.7033], ["Hf", 0.794, 0.5548, 0.8376], ["O", 0.6349, 0.8053, 0.9581], ["Hf", 0.1805, 0.6491, 0.819], ["Sr", 0.6502, 0.5293, 0.7714], ["Hf", 0.1817, 0.5122, 0.6981], ["Hf", 0.8245, 0.8343, 0.703], ["O", 0.1564, 0.3431, 0.6739], ["O", 0.6538, 0.4428, 0.9066], ["Hf", 0.1893, 0.9901, 0.9365], ["O", 0.3156, 0.6558, 0.9592], ["O", 0.8052, 0.1004, 0.9082], ["Hf", 0.3127, 0.8499, 0.7563], ["O", 0.1236, 0.4905, 0.9072], ["O", 0.3732, 0.1408, 0.8503], ["O", 0.8446, 0.1871, 0.961], ["O", 0.0686, 0.9666, 0.8983], ["O", 0.341, 0.2083, 0.902], ["O", 0.0569, 0.3552, 0.7264], ["O", 0.6192, 0.7365, 0.8981], ["Hf", 0.6526, 0.2305, 0.7995], ["O", 0.3678, 0.4136, 0.7714], ["Hf", 0.1897, 0.1253, 0.8685], ["Hf", 0.3052, 0.3281, 0.9337], ["O", 0.3679, 0.479, 0.9007], ["Hf", 0.6692, 0.158, 0.9376], ["Hf", 0.537, 0.313, 0.8757], ["O", 0.1429, 0.8354, 0.6735], ["Hf", 0.6403, 0.4863, 0.6988], ["O", 0.3177, 0.1713, 0.959], ["O", 0.2861, 0.844, 0.8453], ["O", 0.2906, 0.5891, 0.8449], ["O", 0.5149, 0.5107, 0.6721], ["O", 0.4891, 0.8676, 0.735], ["O", 0.0082, 0.0102, 0.6758], ["Hf", 0.1886, 0.0127, 0.6991], ["O", 0.3187, 0.0132, 0.7325], ["O", 0.676, 0.6729, 0.7248], ["O", 0.3736, 0.5998, 0.7189], ["O", 0.0274, 0.5292, 0.674], ["Hf", 0.4092, 0.6048, 0.7631], ["O", 0.1455, 0.3211, 0.9584], ["O", 0.9456, 0.0874, 0.7934], ["Hf", 0.9834, 0.2939, 0.9261], ["O", 0.1761, 0.8278, 0.9602], ["O", 0.2874, 0.669, 0.7794], ["O", 0.2121, 0.0818, 0.7852]]}, "structure_after_r2scan": {"lattice_angstrom": [[9.567, 5.524, 0.0], [-9.567, 5.524, 0.0], [0.0, 0.0, 44.374]], "sites_fractional": [["Ga", 0.0014, 0.5026, 0.6323], ["Ga", 0.1673, 0.8352, 0.6322], ["Ga", 0.0027, 0.0037, 0.6327], ["Ga", 0.1676, 0.3355, 0.6321], ["Ga", 0.3317, 0.6672, 0.6276], ["Ga", 0.3381, 0.1673, 0.6322], ["Ga", 0.5, 0.5014, 0.6315], ["Ga", 0.6713, 0.8349, 0.6303], ["Ga", 0.5001, 0.9952, 0.634], ["Ga", 0.6666, 0.3357, 0.6331], ["Ga", 0.8335, 0.6692, 0.6317], ["Ga", 0.8358, 0.1693, 0.6351], ["N", 0.1645, 0.6692, 0.6167], ["N", 0.3363, 0.9981, 0.618], ["N", 0.1695, 0.1689, 0.6185], ["N", 0.3328, 0.4992, 0.6168], ["N", 0.5038, 0.8337, 0.6169], ["N", 0.501, 0.3344, 0.6174], ["N", 0.6688, 0.6681, 0.6169], ["N", 0.8369, 0.0043, 0.6183], ["N", 0.6668, 0.1664, 0.62], ["N", 0.8348, 0.5023, 0.6184], ["N", 0.0003, 0.8366, 0.618], ["N", 0.9998, 0.3355, 0.6182], ["Ga", 0.1653, 0.6671, 0.5732], ["Ga", 0.3341, 0.9995, 0.5742], ["Ga", 0.1672, 0.167, 0.5742], ["Ga", 0.3332, 0.4989, 0.5732], ["Ga", 0.5012, 0.8345, 0.5732], ["Ga", 0.5002, 0.3333, 0.5739], ["Ga", 0.667, 0.6667, 0.5734], ["Ga", 0.8345, 0.0014, 0.5741], ["Ga", 0.6668, 0.1665, 0.5751], ["Ga", 0.8335, 0.5002, 0.5741], ["Ga", 1.0, 0.834, 0.574], ["Ga", 0.9996, 0.3334, 0.5743], ["N", 0.0, 0.5, 0.5593], ["N", 0.1667, 0.8333, 0.5593], ["N", 0.0, 0.0, 0.5593], ["N", 0.1667, 0.3333, 0.5593], ["N", 0.3333, 0.6667, 0.5593], ["N", 0.3333, 0.1667, 0.5593], ["N", 0.5, 0.5, 0.5593], ["N", 0.6667, 0.8333, 0.5593], ["N", 0.5, 0.0, 0.5593], ["N", 0.6667, 0.3333, 0.5593], ["N", 0.8333, 0.6667, 0.5593], ["N", 0.8333, 0.1667, 0.5593], ["Ga", 0.0, 0.5, 0.5152], ["Ga", 0.1667, 0.8333, 0.5152], ["Ga", 0.0, 0.0, 0.5152], ["Ga", 0.1667, 0.3333, 0.5152], ["Ga", 0.3333, 0.6667, 0.5152], ["Ga", 0.3333, 0.1667, 0.5152], ["Ga", 0.5, 0.5, 0.5152], ["Ga", 0.6667, 0.8333, 0.5152], ["Ga", 0.5, 0.0, 0.5152], ["Ga", 0.6667, 0.3333, 0.5152], ["Ga", 0.8333, 0.6667, 0.5152], ["Ga", 0.8333, 0.1667, 0.5152], ["N", 0.1667, 0.6667, 0.5008], ["N", 0.3333, 1.0, 0.5008], ["N", 0.1667, 0.1667, 0.5008], ["N", 0.3333, 0.5, 0.5008], ["N", 0.5, 0.8333, 0.5008], ["N", 0.5, 0.3333, 0.5008], ["N", 0.6667, 0.6667, 0.5008], ["N", 0.8333, 1.0, 0.5008], ["N", 0.6667, 0.1667, 0.5008], ["N", 0.8333, 0.5, 0.5008], ["N", 0.0, 0.8333, 0.5008], ["N", 1.0, 0.3333, 0.5008], ["Ga", 0.1667, 0.6667, 0.4567], ["Ga", 0.3333, 1.0, 0.4567], ["Ga", 0.1667, 0.1667, 0.4567], ["Ga", 0.3333, 0.5, 0.4567], ["Ga", 0.5, 0.8333, 0.4567], ["Ga", 0.5, 0.3333, 0.4567], ["Ga", 0.6667, 0.6667, 0.4567], ["Ga", 0.8333, 1.0, 0.4567], ["Ga", 0.6667, 0.1667, 0.4567], ["Ga", 0.8333, 0.5, 0.4567], ["Ga", 0.0, 0.8333, 0.4567], ["Ga", 1.0, 0.3333, 0.4567], ["N", 0.0, 0.5, 0.4423], ["N", 0.1667, 0.8333, 0.4423], ["N", 0.0, 0.0, 0.4423], ["N", 0.1667, 0.3333, 0.4423], ["N", 0.3333, 0.6667, 0.4423], ["N", 0.3333, 0.1667, 0.4423], ["N", 0.5, 0.5, 0.4423], ["N", 0.6667, 0.8333, 0.4423], ["N", 0.5, 0.0, 0.4423], ["N", 0.6667, 0.3333, 0.4423], ["N", 0.8333, 0.6667, 0.4423], ["N", 0.8333, 0.1667, 0.4423], ["Ga", 0.0, 0.5, 0.3982], ["Ga", 0.1667, 0.8333, 0.3982], ["Ga", 0.0, 0.0, 0.3982], ["Ga", 0.1667, 0.3333, 0.3982], ["Ga", 0.3333, 0.6667, 0.3982], ["Ga", 0.3333, 0.1667, 0.3982], ["Ga", 0.5, 0.5, 0.3982], ["Ga", 0.6667, 0.8333, 0.3982], ["Ga", 0.5, 0.0, 0.3982], ["Ga", 0.6667, 0.3333, 0.3982], ["Ga", 0.8333, 0.6667, 0.3982], ["Ga", 0.8333, 0.1667, 0.3982], ["N", 0.1667, 0.6667, 0.3838], ["N", 0.3333, 1.0, 0.3838], ["N", 0.1667, 0.1667, 0.3838], ["N", 0.3333, 0.5, 0.3838], ["N", 0.5, 0.8333, 0.3838], ["N", 0.5, 0.3333, 0.3838], ["N", 0.6667, 0.6667, 0.3838], ["N", 0.8333, 1.0, 0.3838], ["N", 0.6667, 0.1667, 0.3838], ["N", 0.8333, 0.5, 0.3838], ["N", 0.0, 0.8333, 0.3838], ["N", 1.0, 0.3333, 0.3838], ["H", 0.3333, 1.0, 0.3608], ["H", 0.1667, 0.1667, 0.3608], ["H", 0.3333, 0.5, 0.3608], ["H", 0.5, 0.8333, 0.3608], ["H", 0.6667, 0.6667, 0.3608], ["H", 0.6667, 0.1667, 0.3608], ["H", 0.8333, 0.5, 0.3608], ["H", 0.0, 0.8333, 0.3608], ["H", 1.0, 0.3333, 0.3608], ["Ga", 0.999, 0.5001, 0.999], ["Ga", 0.1643, 0.8294, 0.0021], ["Ga", 0.0029, 0.9971, 0.9992], ["Ga", 0.1624, 0.3327, 0.0005], ["Ga", 0.3305, 0.6643, 0.0005], ["Ga", 0.3323, 0.1674, 0.0014], ["Ga", 0.4975, 0.5004, 0.999], ["Ga", 0.6612, 0.8295, 0.9989], ["Ga", 0.4978, 0.9976, 0.0002], ["Ga", 0.6683, 0.3322, 0.0008], ["Ga", 0.8301, 0.6645, 0.999], ["Ga", 0.8347, 0.1673, 0.002], ["N", 0.1646, 0.6639, 0.015], ["N", 0.3317, 0.0001, 0.0146], ["N", 0.1647, 0.1667, 0.0147], ["N", 0.3309, 0.4976, 0.0145], ["N", 0.4971, 0.8316, 0.0146], ["N", 0.5008, 0.3347, 0.0135], ["N", 0.6636, 0.6643, 0.014], ["N", 0.8335, 0.9965, 0.013], ["N", 0.6657, 0.1644, 0.0153], ["N", 0.8336, 0.4997, 0.0145], ["N", 0.9973, 0.8296, 0.0147], ["N", 0.9998, 0.3356, 0.015], ["Ga", 0.1662, 0.6658, 0.0587], ["Ga", 0.3336, 0.0001, 0.0586], ["Ga", 0.1659, 0.1666, 0.0585], ["Ga", 0.3332, 0.4997, 0.0584], ["Ga", 0.4998, 0.8332, 0.0583], ["Ga", 0.5006, 0.3343, 0.0582], ["Ga", 0.6663, 0.6662, 0.0579], ["Ga", 0.8333, 0.9988, 0.0578], ["Ga", 0.6663, 0.1664, 0.0588], ["Ga", 0.834, 0.5005, 0.0582], ["Ga", 0.999, 0.8325, 0.0584], ["Ga", 0.0005, 0.3345, 0.0587], ["N", 0.0, 0.5, 0.073], ["N", 0.1667, 0.8333, 0.073], ["N", 0.0, 0.0, 0.073], ["N", 0.1667, 0.3333, 0.073], ["N", 0.3333, 0.6667, 0.073], ["N", 0.3333, 0.1667, 0.073], ["N", 0.5, 0.5, 0.073], ["N", 0.6667, 0.8333, 0.073], ["N", 0.5, 0.0, 0.073], ["N", 0.6667, 0.3333, 0.073], ["N", 0.8333, 0.6667, 0.073], ["N", 0.8333, 0.1667, 0.073], ["Ga", 0.0, 0.5, 0.1171], ["Ga", 0.1667, 0.8333, 0.1171], ["Ga", 0.0, 0.0, 0.1171], ["Ga", 0.1667, 0.3333, 0.1171], ["Ga", 0.3333, 0.6667, 0.1171], ["Ga", 0.3333, 0.1667, 0.1171], ["Ga", 0.5, 0.5, 0.1171], ["Ga", 0.6667, 0.8333, 0.1171], ["Ga", 0.5, 0.0, 0.1171], ["Ga", 0.6667, 0.3333, 0.1171], ["Ga", 0.8333, 0.6667, 0.1171], ["Ga", 0.8333, 0.1667, 0.1171], ["N", 0.1667, 0.6667, 0.1315], ["N", 0.3333, 1.0, 0.1315], ["N", 0.1667, 0.1667, 0.1315], ["N", 0.3333, 0.5, 0.1315], ["N", 0.5, 0.8333, 0.1315], ["N", 0.5, 0.3333, 0.1315], ["N", 0.6667, 0.6667, 0.1315], ["N", 0.8333, 1.0, 0.1315], ["N", 0.6667, 0.1667, 0.1315], ["N", 0.8333, 0.5, 0.1315], ["N", 0.0, 0.8333, 0.1315], ["N", 1.0, 0.3333, 0.1315], ["Ga", 0.1667, 0.6667, 0.1756], ["Ga", 0.3333, 1.0, 0.1756], ["Ga", 0.1667, 0.1667, 0.1756], ["Ga", 0.3333, 0.5, 0.1756], ["Ga", 0.5, 0.8333, 0.1756], ["Ga", 0.5, 0.3333, 0.1756], ["Ga", 0.6667, 0.6667, 0.1756], ["Ga", 0.8333, 1.0, 0.1756], ["Ga", 0.6667, 0.1667, 0.1756], ["Ga", 0.8333, 0.5, 0.1756], ["Ga", 0.0, 0.8333, 0.1756], ["Ga", 1.0, 0.3333, 0.1756], ["N", 0.0, 0.5, 0.19], ["N", 0.1667, 0.8333, 0.19], ["N", 0.0, 0.0, 0.19], ["N", 0.1667, 0.3333, 0.19], ["N", 0.3333, 0.6667, 0.19], ["N", 0.3333, 0.1667, 0.19], ["N", 0.5, 0.5, 0.19], ["N", 0.6667, 0.8333, 0.19], ["N", 0.5, 0.0, 0.19], ["N", 0.6667, 0.3333, 0.19], ["N", 0.8333, 0.6667, 0.19], ["N", 0.8333, 0.1667, 0.19], ["Ga", 0.0, 0.5, 0.2341], ["Ga", 0.1667, 0.8333, 0.2341], ["Ga", 0.0, 0.0, 0.2341], ["Ga", 0.1667, 0.3333, 0.2341], ["Ga", 0.3333, 0.6667, 0.2341], ["Ga", 0.3333, 0.1667, 0.2341], ["Ga", 0.5, 0.5, 0.2341], ["Ga", 0.6667, 0.8333, 0.2341], ["Ga", 0.5, 0.0, 0.2341], ["Ga", 0.6667, 0.3333, 0.2341], ["Ga", 0.8333, 0.6667, 0.2341], ["Ga", 0.8333, 0.1667, 0.2341], ["N", 0.1667, 0.6667, 0.2485], ["N", 0.3333, 1.0, 0.2485], ["N", 0.1667, 0.1667, 0.2485], ["N", 0.3333, 0.5, 0.2485], ["N", 0.5, 0.8333, 0.2485], ["N", 0.5, 0.3333, 0.2485], ["N", 0.6667, 0.6667, 0.2485], ["N", 0.8333, 1.0, 0.2485], ["N", 0.6667, 0.1667, 0.2485], ["N", 0.8333, 0.5, 0.2485], ["N", 0.0, 0.8333, 0.2485], ["N", 1.0, 0.3333, 0.2485], ["H", 0.3333, 1.0, 0.2715], ["H", 0.1667, 0.1667, 0.2715], ["H", 0.3333, 0.5, 0.2715], ["H", 0.5, 0.8333, 0.2715], ["H", 0.6667, 0.6667, 0.2715], ["H", 0.6667, 0.1667, 0.2715], ["H", 0.8333, 0.5, 0.2715], ["H", 0.0, 0.8333, 0.2715], ["H", 1.0, 0.3333, 0.2715], ["O", 0.5985, 0.7369, 0.7864], ["O", 0.8114, 0.6922, 0.8085], ["O", 0.4609, 0.4916, 0.9571], ["O", 0.0046, 0.6581, 0.909], ["Hf", 0.9976, 0.6707, 0.7012], ["Hf", 0.7536, 0.1705, 0.8684], ["O", 0.819, 0.6475, 0.9581], ["Hf", 0.3443, 0.2507, 0.7566], ["Hf", 0.428, 0.9135, 0.8797], ["O", 0.7817, 0.4378, 0.7981], ["O", 0.9711, 0.2913, 0.8637], ["Hf", 0.4949, 0.7881, 0.6935], ["O", 0.2461, 0.8818, 0.904], ["O", 0.6895, 0.3285, 0.9594], ["O", 0.4832, 0.2477, 0.7887], ["O", 0.8569, 0.0044, 0.7269], ["O", 0.1746, 0.8161, 0.79], ["O", 0.718, 0.2111, 0.7598], ["Sr", 0.6094, 0.716, 0.8453], ["O", 0.0002, 0.8422, 0.7225], ["Hf", 0.001, 0.2551, 0.8191], ["O", 0.8599, 0.7197, 0.8683], ["O", 0.686, 0.3018, 0.8506], ["Sr", 0.5809, 0.1588, 0.7101], ["O", 0.6764, 0.833, 0.673], ["O", 0.5169, 0.3438, 0.7287], ["O", 0.503, 0.9581, 0.6752], ["O", 0.1185, 0.9606, 0.8403], ["O", 0.667, 0.3549, 0.6741], ["Sr", 0.8338, 0.8856, 0.9215], ["O", 0.8272, 0.5399, 0.7255], ["Hf", 0.185, 0.6799, 0.9304], ["O", 0.8311, 0.3336, 0.9104], ["O", 0.0057, 0.5104, 0.9568], ["Hf", 0.3068, 0.0219, 0.8127], ["O", 0.4526, 0.9932, 0.7888], ["O", 0.1276, 0.2437, 0.903], ["O", 0.151, 0.6683, 0.7269], ["O", 0.6058, 0.9626, 0.8586], ["O", 0.5597, 0.1196, 0.896], ["Hf", 0.8271, 0.5088, 0.9315], ["Sr", 0.9381, 0.4416, 0.7581], ["Sr", 0.7155, 0.9903, 0.7735], ["O", 0.3374, 0.142, 0.6726], ["O", 0.8316, 0.676, 0.6745], ["Sr", 0.9867, 0.9011, 0.7819], ["O", 0.0327, 0.9838, 0.9584], ["O", 0.0187, 0.6303, 0.8426], ["O", 0.5127, 0.0155, 0.9592], ["O", 0.0682, 0.4482, 0.8037], ["O", 0.5919, 0.4791, 0.8469], ["O", 0.1801, 0.2764, 0.8428], ["Hf", 0.0602, 0.794, 0.8721], ["O", 0.3245, 0.6697, 0.6688], ["O", 0.7831, 0.169, 0.8206], ["Hf", 0.2054, 0.4351, 0.8739], ["O", 0.3786, 0.7493, 0.9057], ["O", 0.8567, 0.1718, 0.676], ["Hf", 0.4889, 0.6696, 0.9299], ["O", 0.1801, 0.1683, 0.7244], ["Hf", 0.0032, 0.181, 0.7032], ["Hf", 0.8028, 0.5601, 0.8372], ["O", 0.6368, 0.806, 0.9581], ["Hf", 0.1875, 0.654, 0.8188], ["Sr", 0.6571, 0.5346, 0.7716], ["Hf", 0.1809, 0.5135, 0.6985], ["Hf", 0.8253, 0.8385, 0.7033], ["O", 0.1564, 0.3454, 0.6738], ["O", 0.6576, 0.4429, 0.9062], ["Hf", 0.1925, 0.991, 0.9362], ["O", 0.3174, 0.6569, 0.9592], ["O", 0.8075, 0.1004, 0.9075], ["Hf", 0.3174, 0.8534, 0.7567], ["O", 0.1245, 0.49, 0.9076], ["O", 0.375, 0.1532, 0.8488], ["O", 0.8448, 0.1855, 0.9606], ["O", 0.0731, 0.9692, 0.8981], ["O", 0.3439, 0.2092, 0.9018], ["O", 0.0532, 0.3556, 0.7262], ["O", 0.6218, 0.7378, 0.8983], ["Hf", 0.6522, 0.2343, 0.7989], ["O", 0.3828, 0.4374, 0.77], ["Hf", 0.1921, 0.1307, 0.8684], ["Hf", 0.3072, 0.3278, 0.9338], ["O", 0.37, 0.4795, 0.901], ["Hf", 0.6703, 0.1589, 0.937], ["Hf", 0.5399, 0.3188, 0.8747], ["O", 0.1419, 0.8375, 0.6736], ["Hf", 0.6395, 0.491, 0.6985], ["O", 0.3194, 0.1715, 0.9591], ["O", 0.2923, 0.8521, 0.8448], ["O", 0.2936, 0.5977, 0.8462], ["O", 0.5155, 0.5178, 0.6718], ["O", 0.4918, 0.8525, 0.7367], ["O", 0.0074, 0.0115, 0.6758], ["Hf", 0.1916, 0.0162, 0.6997], ["O", 0.3221, 0.0069, 0.7307], ["O", 0.667, 0.6799, 0.7248], ["O", 0.3702, 0.5959, 0.7179], ["O", 0.0255, 0.5324, 0.6742], ["Hf", 0.436, 0.6343, 0.7614], ["O", 0.1471, 0.321, 0.9582], ["O", 0.954, 0.0953, 0.7941], ["Hf", 0.9845, 0.2909, 0.9254], ["O", 0.1786, 0.8293, 0.9601], ["O", 0.3042, 0.679, 0.7806], ["O", 0.2195, 0.0894, 0.7839]]}, "definitions": "The barrier for holes is the channel's valence edge less the insulator's, and that for electrons is the insulator's conduction edge less the channel's. By our own rule, the glass's valence edge passes over one filled level for every 20 anions, which in oxides usually puts it 0.2 to 0.7 eV under the highest, and with nitrogen can put it further. Its conduction edge passes over up to as many empty levels that are spread over fewer than ten atoms.", "run_times": ["r²SCAN and HSE06 on the channel's crystal (4 atoms): 11 s on 16 vCPUs (Intel Xeon).", "melt, quench and vibrations of the glass with PET-MAD, 6 runs (98 atoms): 1,876 to 2,606 s each on 4 vCPUs (AMD EPYC).", "r²SCAN relaxation of the glass in the DFT code, 6 runs (98 atoms): 123 to 429 s each on 16 vCPUs (AMD EPYC, Intel Xeon).", "levels of the glass in the DFT code, once with HSE06 and twice with dielectric-dependent PBE0, 6 runs (98 atoms): 647 to 1,351 s each on 16 vCPUs (AMD EPYC, Intel Xeon).", "melt and quench of the insulator on the channel with PET-MAD, 10 runs (275 atoms): 570 to 1,622 s each on 16 vCPUs (AMD EPYC, Intel Xeon).", "r²SCAN relaxation of the stack in the DFT code, 10 runs (365 atoms): 509 to 1,015 s each on 16 vCPUs (AMD EPYC, Intel Xeon)."]}